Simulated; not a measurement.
{"formula": "AgCoO2", "space_group": "P6_3/mmc", "property": "point defect", "of": {"defect": "Cd on Ag's site"}, "method": {"name": "r²SCAN supercell at one k-point, searched from several starting structures in PBEsol, relaxed in VASP, given its energies by single points in our DFT code, corrected for its size, and set against HSE06's band edges", "program": "VASP 6.6.1 for the supercells' structures, with our DFT code for their energies, our DFT code for the band edges and the permittivity, and pydefect 0.10.1 for the correction", "known_error": "Twenty donors' levels were 0.15 eV from measured ones on average, but the seven deeper than 0.1 eV were 0.4 off and the worst 1.4; formation energies were 0.5 eV off for Schottky and Frenkel pairs, nearly all in halides, and a like calculation of neutral oxygen vacancies was 0.8 eV off. All those tests but the oxygen vacancies' had VASP's energies for the supercells, and not our DFT code's. The cells weren't relaxed again in our DFT code, which would usually change the energies only slightly."}, "notes": ["Charges from +1 to −1 were calculated, in a supercell of 96 atoms whose images lie 9.9 Å apart. There, at one mean-value k-point, away from Γ, VASP relaxed seven defect structures with PBEsol, and then, with r²SCAN, the best at each charge that the defect held. A relaxation stops, often at its first step in the second functional, once it is predicted to gain under 4 meV more in the first or 8 meV in the second, and that gain is counted. One that runs out of steps may have up to 50 meV left. The size correction (after Kumagai and Oba) uses a static permittivity of 11.3 to 13.0 by axis.", "Only the nearest neighbours are listed, so longer bonds may be left out. The host's Co may turn high-spin beside a defect, which wasn't sought, so lower states may have been missed. HSE06 may make the gap of a non-magnetic compound of Co far too wide, as it does pyrite's by over 1 eV, so levels may lie nearer one edge or both than is given. The edges' error also passes into the formation energies of charged states, and of those with a shallow or localised carrier.", "The remaining notes are on the crystal's structure and ground state.", "r²SCAN puts Cu's and Ag's filled d levels too high, so such a compound's gap is typically 0.8 to 1.5 eV too narrow, and can close."], "caution": "Some of these results are doubtful; see the notes after them.", "structure": {"cell": {"a": 2.859, "c": 12.282}, "sites": [["Ag", "2c", "1/3", "2/3", 0.25], ["Co", "2a", 0, 0, 0], ["O", "4f", "1/3", "2/3", 0.0778]], "relaxed_in": "r²SCAN", "starting_structure": "a calculated one from the Materials Project"}, "values": {"host_band_gap_eV": 2.76, "stable_charges": [1, 0], "further_charges_may_be_stable": true, "transition_levels": [{"charges": "+1/0", "above_valence_band_eV": null, "below_conduction_band_eV": null}], "formation_energy_with_fermi_level_at_valence_band_top_eV": {"+1": -0.66, "0": null}, "formation_energy_with_fermi_level_in_mid_gap_eV": 0.72, "growth_for_these_energies": {"favours_the_defect": "most", "chemical_potentials_from_elements_at_0_K_eV": {"Cd": -1.3, "Ag": 0.0}, "in_equilibrium_with": ["elemental Ag", "solid CdO from the Materials Project", "solid Co₃O₄ from the Materials Project"]}}, "ground_state": {"method": "r²SCAN", "program": "our DFT code", "energy_above_hull_meV_per_atom": 0, "magnetic_order": "none"}, "notes_on_the_results": {"notes": ["Aligned by the mean electrostatic potential, HSE06's valence-band top lies 1.18 eV below r²SCAN's, and its conduction-band bottom 0.53 eV above r²SCAN's, whose gap is 1.06 eV with the supercell's settings. Unless it is said below, a deep level stays put while those edges move, so its depth changes by that edge's shift.", "The formation energies and levels are from single points in our DFT code with r²SCAN, at the same k-point, on the structures that VASP relaxed: the perfect cell's and the defect's at a charge of +1. The elements' energies are our DFT code's too, as the chemical potentials are. The structures, the spins, the orbitals that decide which states count and the band masses are VASP's. So are r²SCAN's own gap and band edges above.", "At a charge of +1, it has 2 O at 2.13 Å, where Ag had 2 O at 2.12 Å.", "This method can miss carriers that trap themselves on low-spin Co in its oxides, so it may miss one on Co here, and a shallow level may in truth be deep. At a charge of −1 the extra electrons spread widely from each of the search's usual starting structures that settled in PBEsol, whose conduction band lies too low. So two distorted starting structures were relaxed again at a k-point where that band lies 0.35 eV higher. None gave a settled structure with those electrons localised in the gap. A DX centre isn't ruled out.", "At a charge of 0 no state was found that holds the electron tightly, but it may well trap itself on Co, so that charge's energy and levels aren't settled.", "These numbers aren't settled, and are only for information. With the Fermi level at the valence-band top, the formation energy came out at 2.05 eV at a charge of 0. Counted from the valence-band top, the runs put the level (+1/0) at 2.71 eV.", "O₂ is taken as no richer than at 1000 K and 1 bar, and all else is at 0 K. With the Fermi level less than 0.66 eV above the valence-band top its energy is below zero, so it would form until it had pushed the Fermi level back."]}, "run_times": {"this_property": ["Our DFT code, r²SCAN single point (8 atoms, 128 k-points): 3 s on 4 vCPUs (AMD EPYC 9R45).", "Our DFT code, HSE06 single point with band energies (8 atoms, 300 k-points, bands at 4 k-points): 50 s on 16 vCPUs (Intel Xeon).", "Our DFT code, r²SCAN single point with band energies (8 atoms, 300 k-points, bands at 4 k-points): 6 s on 4 vCPUs (Intel Xeon).", "Our DFT code, r²SCAN DFPT Γ-point phonons, permittivity and Born charges with their ground state (8 atoms, 363 k-points, further k-points of its own for the field's response): 21 s on 16 vCPUs (AMD EPYC).", "pydefect, finite-size charge corrections, 6 runs: 2 to 3 s each on 4 vCPUs, summing to 17 s.", "Our DFT code, r²SCAN single point, 2 runs (96 atoms, 1 k-point): 26 s (charged cell) and 1.9 min on 4 vCPUs (Intel Xeon).", "Its runs, timed or not, include those on the perfect crystal, and any on an element, but not those behind its hull of competing phases."]}}